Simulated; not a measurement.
{"formula": "GeSe2", "space_group": "Fdd2", "property": "point defect", "of": {"defect": "Sb on Ge's site", "site": ["Ge", "16b", 0.1235, 0.1383, -0.0163]}, "method": {"name": "r²SCAN+rVV10 supercell at one k-point, searched from several starting structures in PBEsol, corrected for its size, and set against HSE06's band edges", "program": "VASP 6.6.1, with our DFT code for the band edges and the permittivity, and pydefect 0.10.1 for the correction", "known_error": "Twenty donors' levels were 0.15 eV from measured ones on average, but the seven deeper than 0.1 eV were 0.4 off and the worst 1.4; formation energies were 0.5 eV off for Schottky and Frenkel pairs, nearly all in halides, and a like calculation of neutral oxygen vacancies was 0.8 eV off."}, "notes": ["Charges from +1 to −1 were calculated, in a supercell of 54 atoms whose images lie 12.4 Å apart. There, at one mean-value k-point, away from Γ, VASP relaxed eleven defect structures with PBEsol, and then, with r²SCAN+rVV10, the best at each charge that the defect held. A relaxation stops, often at its first step in the second functional, once it is predicted to gain under 4 meV more in the first or 8 meV in the second, and that gain is counted. One that runs out of steps may have up to 50 meV left. The size correction (after Kumagai and Oba) uses a static permittivity of 6.5 to 9.6 by axis. Of two sites it is on the one that is lowest at a charge of +1, by 0.02 eV in PBEsol. Its other charges were started only there, and on another site its levels may differ.", "The remaining notes are on the crystal's structure and ground state.", "The gap in r²SCAN+rVV10 is typically 20 to 30% too narrow, by our tests."], "caution": "Some of these results are doubtful; see the notes after them.", "values": {"host_band_gap_eV": 2.48, "stable_charges": [1, 0, -1], "transition_levels": [{"charges": "+1/0", "above_valence_band_eV": 1.21, "below_conduction_band_eV": 1.27}, {"charges": "0/-1", "above_valence_band_eV": 1.46, "below_conduction_band_eV": 1.02}], "formation_energy_with_fermi_level_at_valence_band_top_eV": {"+1": -0.12, "0": 1.08, "-1": 2.55}, "formation_energy_with_fermi_level_in_mid_gap_eV": 1.08, "growth_for_these_energies": {"favours_the_defect": "most", "chemical_potentials_from_elements_at_0_K_eV": {"Sb": -0.65, "Ge": -0.78}, "in_equilibrium_with": ["solid Ge₄Se₉ from the Materials Project", "solid Sb₂Se₃ from the Materials Project"]}, "unpaired_electrons": {"+1": 0, "0": 1, "-1": 0}, "capture_of_a_carrier": {"charge_before": 1, "captures": "electron", "zero_phonon_line_eV": 1.27, "relaxation_energy_eV": 0.56, "mean_phonon_energy_meV": 16, "huang_rhys_factor": null, "classical_barrier_to_nonradiative_capture_eV": 0.23, "emission_peak_if_radiative_eV": 0.71, "emission_width_at_300_K_eV": 0.41}}, "structure": {"cell": {"a": 12.382, "b": 23.671, "c": 7.163}, "sites": [["Ge", "8a", 0, 0, 0], ["Ge", "16b", 0.1235, 0.1383, -0.0163], ["Se", "16b", 0.0484, 0.0746, 0.2051], ["Se", "16b", 0.0579, 0.1288, 0.6748], ["Se", "16b", 0.0866, 0.2306, 0.0891]], "relaxed_in": "r²SCAN+rVV10", "starting_structure": "a calculated one from the Materials Project"}, "ground_state": {"method": "r²SCAN+rVV10", "program": "our DFT code", "energy_above_hull_meV_per_atom": 11, "magnetic_order": "none"}, "notes_on_the_results": {"notes": ["Aligned by the mean electrostatic potential, HSE06's valence-band top lies 0.34 eV below r²SCAN+rVV10's, and its conduction-band bottom 0.31 eV above r²SCAN+rVV10's, whose gap is 1.83 eV with the supercell's settings. Unless it is said below, a deep level stays put while those edges move, so its depth changes by that edge's shift.", "At a charge of +1, it has 4 Se at 2.54 to 2.67 Å, where Ge had 4 Se at 2.36 Å, and one Se atom has moved 1.2 Å off its site. At a charge of 0, with one unpaired electron and 74% of the atoms' spin on two Se and one Sb, it has 4 Se at 2.58 to 2.75 Å, where Ge had 4 Se at 2.36 Å, and lies 0.4 Å off the site, and one Se atom has moved 1.0 Å off its site. At a charge of −1, it has 4 Se at 2.61 to 3.12 Å, where Ge had 4 Se at 2.36 Å, and lies 0.6 Å off the site, and 2 Se atoms have moved 1.0 to 1.1 Å off their sites.", "At a charge of +1 the defect can capture an electron from the conduction-band bottom, which frees 1.27 eV. The atoms then move, by 16.4 amu^½ Å in mass-weighted distance, and give 0.56 eV to phonons, so the emission peaks at 0.71 eV. Of that relaxation, 0.06 eV is the correction for the cell's size, mostly for the ions' polarisation beyond it. The motion and its forces are only those within the cell. By the forces that set off that motion, the phonons' mean energy is 16 meV, and so the Huang–Rhys factor is 35. That makes the band 0.22 eV wide at half its height in the cold, and 0.41 eV at 300 K. The two states' parabolas cross 0.23 eV up, which is the classical barrier to capture without light. Any error in HSE06's gap passes into these energies. Stiff modes rule the phonons' mean energy, and far softer ones the atoms' motion, so that Huang–Rhys factor can't be trusted. In our tests in GaN, this method's emission peaks were 0.15 to 0.9 eV too low.", "With the Fermi level less than 0.12 eV above the valence-band top its energy is below zero, so it would form until it had pushed the Fermi level back.", "Only the nearest neighbours are listed, so longer bonds may be left out. HSE06 often makes so wide a gap too narrow, by a few tenths of an eV or, in the widest, by over 2 eV, so levels may lie further from one edge or both than is given, and one just inside the true gap may be missed. The edges' error also passes into the formation energies of charged states, and of those with a shallow or localised carrier.", "The remaining notes are on the crystal's structure and ground state.", "The crystal lies 11 meV per atom above another structure of this formula, one from the Materials Project in space group I-42d."]}, "run_times": {"this_property": ["Our DFT code, r²SCAN single point, 2 runs (18 atoms): 23 s (21 k-points) and 60 s (81 k-points) on 4 vCPUs (Intel Xeon 6975P-C).", "Our DFT code, r²SCAN single point with band energies, 5 runs (18 atoms): from 23 s (21 k-points, bands at 10 k-points) to 1.7 min (63 k-points, bands at 4 k-points) on 4 vCPUs, summing to 4.9 min.", "Our DFT code, HSE06 single point with band energies (18 atoms, 21 k-points, bands at 3 k-points): 3.7 min on 16 vCPUs (AMD EPYC).", "Our DFT code, r²SCAN DFPT Γ-point phonons, permittivity and Born charges with their ground state (18 atoms, 32 k-points, further k-points of its own for the field's response): 9.2 min on 4 vCPUs (AMD EPYC).", "pydefect, finite-size charge corrections, 11 runs: 1 to 2 s each on 4 vCPUs, summing to 21 s.", "Its runs, timed or not, include those on the perfect crystal, and any on an element, but not those behind its hull of competing phases."]}}